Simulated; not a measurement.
{"material": "amorphous La₂O₃", "defect": "interstitial Pt", "method": "These results are calculated by density functional theory, in the hybrid HSE06 unless a key names another functional. The film is modelled by 6 periodic cells, with no surface, which were chosen from 9 for a low energy and a wide gap. First the learned potential PET-MAD-S 1.6 quenched them from the melt at about 400 K/ps, with springs to keep hot anions from pairing. r²SCAN then aged each by keeping whichever of over 100 local disturbances lowered it, and r²SCAN+rVV10 relaxed it to zero stress. Plain r²SCAN then relaxed its atoms once more. Each site is a random hollow of a cell. The film only relaxes about the defect, and isn't melted or annealed with it, so an impurity that was there during growth may be bonded otherwise. The search can move the defect by a bond or more, and to another place at each charge. Our plane-wave PAW DFT code relaxed each charge at fixed volume and spin, first in r²SCAN (500 eV) from distorted starts and from the neighbouring charges' structures, and then in HSE06 (450 eV) from the best of those, at Γ. Spin–orbit coupling and zero-point motion are left out. Charged cells have Kumagai and Oba's correction, and vertical levels that of Gake et al., both in our own code, with the film's dielectric constants from perturbation theory in r²SCAN, at Γ in one to three of its cells.", "known_error": "In our tests, mostly on vacancies, H and main-group guests in oxides and nitrides, a site's thermodynamic level in HSE06 moved by 0.05 eV in VASP at the same structures (root mean square), by 0.2 in a cell four times as large, and by 0.2 with 60% more starts, which moved a mean of six sites by 0.1. Most hardly moved, and a few by 1 eV or more. Those starts moved HSE06's vertical levels by 0.4 eV, and formation energies in both HSE06 and r²SCAN by 0.2, apart from two sites in Si₃N₄. Where we compared them, HSE06's gaps of such cells lay from about 1.5 eV under measured ones (SiO₂ and AlN) to about 1 over (Nb₂O₅), so whether a level near an edge is in a real film's gap isn't settled.", "check_against_measurements": "In HSE06, eleven vertical levels in amorphous oxides were 0.9 eV from measured absorption, photoemission and detrapping energies (root mean square), which misses our bar of 0.6, though an absorption also has the attraction that these leave out. The error in a change was 1.2 eV, against 2.1 for predicting none. HSE06's thermodynamic levels in two silicate glasses failed against redox potentials in melts: under 80% of pairs were in order, and changes were worse than predicting none. A melt compensates each charge and these cells don't, and the errors follow the defect's charge, by about 1 eV for each unit.", "definitions": "A level is the Fermi level at which two relaxed charges are equal in energy, whatever barrier lies between them. A vertical level keeps the atoms of its first charge, and has no attraction between electron and hole. Each method's edges are its own highest filled and lowest empty levels of the same cell with nothing added. They can be tail states, and they and the film's own traps can lie on the miscoordinated atoms that a fast quench leaves. U is the level at which a charge gains an electron less that at which it loses one. It is given only at sites where every carrier is on or beside the defect, and the spin on the Pt changes in both steps with no bond between anions made or broken, so its mean needn't be the difference of the mean levels. A carrier counts as spread if under about half of it lies in a sphere of 15 atoms' volume. So small a cell can't hold a shallow, hydrogen-like state. A state with no unpaired electron is spin-restricted. Each method has its own state of each charge, which is the lowest that it found, except that one with a spread carrier has to be 0.7 eV lower to count, and one with a carrier trapped elsewhere 0.5 eV. Charges that weren't tried can be lower, as the film itself can trap further carriers. A bond is any contact within 0.45 Å of the covalent radii's sum that no third atom bridges at over 80°. Formation energies have the Fermi level at the method's own valence edge, and exchange atoms with fcc Pt. They leave out what the glass itself gained, where undoing the defect shows a gain. If the Pt held all the change, its formal valence would be the charge.", "charges_tried": ["+4", "+3", "+2", "+1", "0", "−1"], "sites": 4, "further_sites_left_out_as_their_cells_began_to_crystallise_in_the_search": ["site 2 of 6", "site 3 of 6"], "levels": [{"charges": "+4/+3", "above_valence_edge_in_hse06_ev": {"mean": 0.99, "standard_deviation": 0.6, "sites": 4}, "below_conduction_edge_in_hse06_ev": {"mean": 3.77, "standard_deviation": 0.53, "sites": 4}, "above_valence_edge_by_site_in_hse06_ev": [1.77, 0.78, 0.34, 1.08], "above_valence_edge_in_r2scan_ev": {"mean": 0.33, "standard_deviation": 0.47, "sites": 4}}, {"charges": "+3/+2", "above_valence_edge_in_hse06_ev": {"mean": 0.96, "standard_deviation": 0.24, "sites": 4}, "below_conduction_edge_in_hse06_ev": {"mean": 3.81, "standard_deviation": 0.2, "sites": 4}, "above_valence_edge_by_site_in_hse06_ev": [0.96, 1.28, 0.74, 0.84], "above_valence_edge_in_r2scan_ev": {"mean": 0.39, "standard_deviation": 0.21, "sites": 4}}, {"charges": "+2/+1", "above_valence_edge_in_hse06_ev": {"mean": 2.71, "standard_deviation": 0.39, "sites": 4}, "below_conduction_edge_in_hse06_ev": {"mean": 2.06, "standard_deviation": 0.41, "sites": 4}, "above_valence_edge_by_site_in_hse06_ev": [3.04, 2.31, 2.44, 3.04], "above_valence_edge_in_r2scan_ev": {"mean": 1.87, "standard_deviation": 0.28, "sites": 4}}, {"charges": "+1/0", "above_valence_edge_in_hse06_ev": {"mean": 1.64, "standard_deviation": 0.21, "sites": 4}, "below_conduction_edge_in_hse06_ev": {"mean": 3.12, "standard_deviation": 0.15, "sites": 4}, "above_valence_edge_by_site_in_hse06_ev": [1.77, 1.7, 1.77, 1.33], "above_valence_edge_in_r2scan_ev": {"mean": 0.95, "standard_deviation": 0.21, "sites": 4}}, {"charges": "0/−1", "above_valence_edge_in_hse06_ev": {"mean": 4.05, "standard_deviation": 0.28, "sites": 4}, "below_conduction_edge_in_hse06_ev": {"mean": 0.72, "standard_deviation": 0.28, "sites": 4}, "above_valence_edge_by_site_in_hse06_ev": [3.99, 4.14, 4.36, 3.69], "above_valence_edge_in_r2scan_ev": {"mean": 3.13, "standard_deviation": 0.27, "sites": 4}}, {"charges": "+4/+2", "above_valence_edge_in_hse06_ev": {"mean": 0.97, "standard_deviation": 0.34, "sites": 4}, "below_conduction_edge_in_hse06_ev": {"mean": 3.79, "standard_deviation": 0.26, "sites": 4}, "above_valence_edge_by_site_in_hse06_ev": [1.36, 1.03, 0.54, 0.96], "above_valence_edge_in_r2scan_ev": {"mean": 0.36, "standard_deviation": 0.28, "sites": 4}}, {"charges": "+2/0", "above_valence_edge_in_hse06_ev": {"mean": 2.17, "standard_deviation": 0.17, "sites": 4}, "below_conduction_edge_in_hse06_ev": {"mean": 2.59, "standard_deviation": 0.16, "sites": 4}, "above_valence_edge_by_site_in_hse06_ev": [2.41, 2.01, 2.1, 2.18], "above_valence_edge_in_r2scan_ev": {"mean": 1.41, "standard_deviation": 0.17, "sites": 4}}], "vertical_levels": [{"from_charge": "+4", "to_charge": "+3", "above_valence_edge_in_hse06_ev": {"mean": 2.46, "standard_deviation": 1.2, "sites": 4}, "below_conduction_edge_in_hse06_ev": {"mean": 2.3, "standard_deviation": 1.12, "sites": 4}, "above_valence_edge_by_site_in_hse06_ev": [4.14, 1.81, 1.42, 2.48]}, {"from_charge": "+3", "to_charge": "+4", "above_valence_edge_in_hse06_ev": {"mean": -0.42, "standard_deviation": 0.17, "sites": 4}, "below_conduction_edge_in_hse06_ev": {"mean": 5.19, "standard_deviation": 0.22, "sites": 4}, "above_valence_edge_by_site_in_hse06_ev": [-0.57, -0.18, -0.51, -0.43], "notes_on_hse06": ["At all 4 sites it lies within the valence band."]}, {"from_charge": "+3", "to_charge": "+2", "above_valence_edge_in_hse06_ev": {"mean": 2.12, "standard_deviation": 0.35, "sites": 4}, "below_conduction_edge_in_hse06_ev": {"mean": 2.64, "standard_deviation": 0.42, "sites": 4}, "above_valence_edge_by_site_in_hse06_ev": [1.92, 2.27, 1.76, 2.54]}, {"from_charge": "+2", "to_charge": "+3", "above_valence_edge_in_hse06_ev": {"mean": 0.01, "standard_deviation": 0.22, "sites": 4}, "below_conduction_edge_in_hse06_ev": {"mean": 4.76, "standard_deviation": 0.16, "sites": 4}, "above_valence_edge_by_site_in_hse06_ev": [0.08, 0.29, -0.18, -0.16], "notes_on_hse06": ["At 2 of the 4 sites it lies within the valence band."]}, {"from_charge": "+1", "to_charge": "+2", "above_valence_edge_in_hse06_ev": {"mean": 0.04, "standard_deviation": 0.08, "sites": 4}, "below_conduction_edge_in_hse06_ev": {"mean": 4.73, "standard_deviation": 0.21, "sites": 4}, "above_valence_edge_by_site_in_hse06_ev": [-0.06, 0.01, 0.14, 0.06], "notes_on_hse06": ["At 1 of the 4 sites it lies within the valence band."]}, {"from_charge": "+1", "to_charge": "0", "above_valence_edge_in_hse06_ev": {"mean": 2.78, "standard_deviation": 0.05, "sites": 4}, "below_conduction_edge_in_hse06_ev": {"mean": 1.98, "standard_deviation": 0.16, "sites": 4}, "above_valence_edge_by_site_in_hse06_ev": [2.79, 2.72, 2.83, 2.8]}, {"from_charge": "0", "to_charge": "+1", "above_valence_edge_in_hse06_ev": {"mean": 0.58, "standard_deviation": 0.26, "sites": 4}, "below_conduction_edge_in_hse06_ev": {"mean": 4.18, "standard_deviation": 0.18, "sites": 4}, "above_valence_edge_by_site_in_hse06_ev": [0.77, 0.69, 0.68, 0.19]}, {"from_charge": "−1", "to_charge": "0", "above_valence_edge_in_hse06_ev": {"mean": 1.47, "standard_deviation": 0.11, "sites": 4}, "below_conduction_edge_in_hse06_ev": {"mean": 3.3, "standard_deviation": 0.14, "sites": 4}, "above_valence_edge_by_site_in_hse06_ev": [1.57, 1.44, 1.33, 1.53]}], "u_by_charge_in_hse06_ev": {"+3": {"mean": -0.04, "standard_deviation": 0.61, "sites": 4}, "+2": {"mean": 1.75, "standard_deviation": 0.53, "sites": 4}, "+1": {"mean": -1.07, "standard_deviation": 0.52, "sites": 4}, "0": {"mean": 2.4, "standard_deviation": 0.15, "sites": 4}}, "states_in_hse06": [{"charge": "+4", "sites_by_where_its_carriers_lie": {"on or beside the defect": 4}, "sites_where_it_is_the_lowest_of_the_charges_tried_somewhere_in_the_gap": 4, "sites_by_unpaired_electrons": {"0": 2, "2": 2}, "sites_by_element_with_most_spin": {"Pt": 2}, "spin_on_the_added_Pt_where_the_state_has_unpaired_electrons": {"mean": 0.89, "standard_deviation": 0.01, "sites": 2}, "bonds_of_the_added_Pt": {"O": {"mean_number": 4.8, "mean_length_angstrom": 1.98}, "La": {"mean_number": 0.2, "mean_length_angstrom": 3.8}}, "formation_energy_in_r2scan_ev": {"mean": -2.57, "standard_deviation": 0.82, "sites": 4}}, {"charge": "+3", "sites_by_where_its_carriers_lie": {"on or beside the defect": 4}, "sites_where_it_is_the_lowest_of_the_charges_tried_somewhere_in_the_gap": 2, "sites_by_unpaired_electrons": {"1": 4}, "sites_by_element_with_most_spin": {"Pt": 4}, "spin_on_the_added_Pt_where_the_state_has_unpaired_electrons": {"mean": 0.52, "standard_deviation": 0.02, "sites": 4}, "bonds_of_the_added_Pt": {"O": {"mean_number": 4.2, "mean_length_angstrom": 2.01}, "La": {"mean_number": 0.8, "mean_length_angstrom": 3.53}}, "formation_energy_in_r2scan_ev": {"mean": -2.24, "standard_deviation": 0.5, "sites": 4}}, {"charge": "+2", "sites_by_where_its_carriers_lie": {"on or beside the defect": 4}, "sites_where_it_is_the_lowest_of_the_charges_tried_somewhere_in_the_gap": 4, "sites_by_unpaired_electrons": {"0": 4}, "bonds_of_the_added_Pt": {"O": {"mean_number": 4.0, "mean_length_angstrom": 2.05}, "La": {"mean_number": 0.5, "mean_length_angstrom": 3.67}}, "formation_energy_in_r2scan_ev": {"mean": -1.85, "standard_deviation": 0.32, "sites": 4}}, {"charge": "+1", "sites_by_where_its_carriers_lie": {"on or beside the defect": 4}, "sites_where_it_is_the_lowest_of_the_charges_tried_somewhere_in_the_gap": 0, "sites_by_unpaired_electrons": {"1": 4}, "sites_by_element_with_most_spin": {"Pt": 4}, "spin_on_the_added_Pt_where_the_state_has_unpaired_electrons": {"mean": 0.59, "standard_deviation": 0.02, "sites": 4}, "bonds_of_the_added_Pt": {"O": {"mean_number": 2.2, "mean_length_angstrom": 1.99}, "La": {"mean_number": 1.5, "mean_length_angstrom": 3.13}}, "formation_energy_in_r2scan_ev": {"mean": 0.02, "standard_deviation": 0.39, "sites": 4}}, {"charge": "0", "sites_by_where_its_carriers_lie": {"on or beside the defect": 4}, "sites_where_it_is_the_lowest_of_the_charges_tried_somewhere_in_the_gap": 4, "sites_by_unpaired_electrons": {"0": 4}, "bonds_of_the_added_Pt": {"O": {"mean_number": 2.0, "mean_length_angstrom": 2.04}, "La": {"mean_number": 1.5, "mean_length_angstrom": 3.04}}, "formation_energy_in_r2scan_ev": {"mean": 0.97, "standard_deviation": 0.31, "sites": 4}}, {"charge": "−1", "sites_by_where_its_carriers_lie": {"on or beside the defect": 4}, "sites_where_it_is_the_lowest_of_the_charges_tried_somewhere_in_the_gap": 4, "sites_by_unpaired_electrons": {"1": 4}, "sites_by_element_with_most_spin": {"Pt": 4}, "spin_on_the_added_Pt_where_the_state_has_unpaired_electrons": {"mean": 0.55, "standard_deviation": 0.01, "sites": 4}, "bonds_of_the_added_Pt": {"La": {"mean_number": 5.0, "mean_length_angstrom": 3.15}, "O": {"mean_number": 1.0, "mean_length_angstrom": 2.12}}, "formation_energy_in_r2scan_ev": {"mean": 4.1, "standard_deviation": 0.37, "sites": 4}}], "film": {"cells": 6, "atoms_in_a_cell": {"La": 42, "O": 63}, "atoms_of_all_its_cells_by_number_of_bonds_in_r2scan": {"La": {"5": 21, "6": 139, "7": 86, "8": 6}, "O": {"3": 15, "4": 277, "5": 82, "6": 4}}, "density_in_r2scan_rvv10_g_per_cm3": 6.2, "static_dielectric_constant_in_r2scan": 27.33, "electronic_dielectric_constant_in_r2scan": 4.31, "gap_in_hse06_ev": 4.76, "gap_in_r2scan_ev": 3.74, "cells_found_to_trap_one_hole_stably_with_nothing_added_in_hse06": "6 of 6", "level_of_that_hole_above_valence_edge_in_hse06_ev": {"mean": 0.87, "standard_deviation": 0.08, "sites": 6}, "cells_found_to_trap_one_electron_stably_with_nothing_added_in_hse06": "6 of 6", "level_of_that_electron_above_valence_edge_in_hse06_ev": {"mean": 4.09, "standard_deviation": 0.18, "sites": 6}}, "run_times": ["a batch of r²SCAN relaxations in our DFT code, 276 runs (105 to 106 atoms): 15 to 1,209 s each on 16 vCPUs (AMD EPYC, Intel Xeon).", "a batch of HSE06 relaxations in our DFT code, 71 runs (105 to 106 atoms): 33 to 839 s each on 16 vCPUs (AMD EPYC, Intel Xeon).", "a batch of HSE06 single points in our DFT code, 6 runs (106 atoms): 740 to 1,033 s each on 16 vCPUs (AMD EPYC)."]}